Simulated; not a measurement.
{"formula": "La12MgIn3", "space_group": "P4/mmm", "property": "electric field gradients and quadrupole couplings", "method": {"name": "r²SCAN", "program": "dft", "known_error": "In our tests on 74 crystals, none a known magnet or with a U, 83 quadrupole couplings lay typically 10% from the measured ones, but small ones can be far off, and in four salts with nearly degenerate d orbitals Fe's Mössbauer splittings were mostly 1.6 to 3 times too large."}, "notes": ["The gradients are for atoms at rest. Vzz is the tensor's principal value of largest size. A coupling is the size of eQVzz/h, for the isotope's tabulated quadrupole moment Q (Stone, IAEA, INDC(NDS)-0833, 2021). A site's number counts its element's sites in the structure's order.", "Spin–orbit coupling is left out, which can move the gradients at and beside In. In our tests it moved some heavy elements' by next to nothing, and Bi's in Bi₂Se₃ by over half.", "The gradients are those of the magnetic state, whose order, uneven filling of the orbitals or slight distortion can give a site a gradient or an asymmetry that the structure's symmetry forbids. Where it makes a site's atoms differ, the largest is given. An NQR line leaves out the hyperfine field of that order, which would split it."], "caution": "Some of these results are doubtful; see the notes after them.", "values": {"sites": {"La1": {"Vzz_1e21_V_per_m2": 10.6, "asymmetry": 0.0, "isotope": "139La", "quadrupole_coupling_size_MHz": 53.0, "highest_NQR_line_MHz": 11.4}, "La2": {"Vzz_1e21_V_per_m2": 14.6, "asymmetry": 0.0, "isotope": "139La", "quadrupole_coupling_size_MHz": 72.5, "highest_NQR_line_MHz": 15.5}, "La3": {"Vzz_1e21_V_per_m2": 14.0, "asymmetry": 0.0, "isotope": "139La", "quadrupole_coupling_size_MHz": 69.5, "highest_NQR_line_MHz": 14.9}, "La4": {"Vzz_1e21_V_per_m2": 12.9, "asymmetry": 0.06, "isotope": "139La", "quadrupole_coupling_size_MHz": 64.5, "highest_NQR_line_MHz": 13.8}, "La5": {"Vzz_1e21_V_per_m2": 15.3, "asymmetry": 0.04, "isotope": "139La", "quadrupole_coupling_size_MHz": 76.2, "highest_NQR_line_MHz": 16.3}, "Mg": {"Vzz_1e21_V_per_m2": 0.08, "asymmetry": 0.0, "isotope": "25Mg", "quadrupole_coupling_size_MHz": 0.37, "highest_NQR_line_MHz": 0.111}, "In1": {"Vzz_1e21_V_per_m2": -0.4, "asymmetry": 0.0, "Vzz_axis": "along c", "isotope": "115In", "quadrupole_coupling_size_MHz": 7.43, "highest_NQR_line_MHz": 1.24}, "In2": {"Vzz_1e21_V_per_m2": -0.04, "asymmetry": 0.0, "Vzz_axis": "along c", "isotope": "115In", "quadrupole_coupling_size_MHz": 0.828, "highest_NQR_line_MHz": 0.138}}}, "structure": {"cell": {"a": 5.106, "c": 20.274}, "sites": [["La", "1a", 0, 0, 0], ["La", "1b", 0, 0, 0.5], ["La", "2g", 0, 0, 0.2486], ["La", "4i", 0, 0.5, 0.1271], ["La", "4i", 0, 0.5, 0.3755], ["Mg", "1c", 0.5, 0.5, 0], ["In", "1d", 0.5, 0.5, 0.5], ["In", "2h", 0.5, 0.5, 0.2511]], "relaxed_in": "r²SCAN", "starting_structure": "a calculated one from the Alexandria database"}, "ground_state": {"method": "r²SCAN", "program": "dft", "energy_above_hull_meV_per_atom": 16, "magnetic_order": "ferrimagnetic", "kind_of_order_is_decided_in_this_method": false}, "notes_on_the_results": {"notes": ["At In1, a coarser mesh of k-points changes the gradient by 22%.", "At In2, a coarser mesh of k-points changes the gradient by 30%.", "By Löwdin's projections, In1's p orbital along the axis of Vzz holds 0.80 electrons, and the two across it 0.80 each on average; In2's p orbital along the axis of Vzz holds 0.78 electrons, and the two across it 0.78 each on average. These counts move charge from anions to cations, so they compare only between sites with like neighbours, and to about 0.03 electron. In our tests an imbalance of under 0.2 electron followed the gradient poorly.", "At La1, La2, La3, La4, La5 and Mg, a coarser mesh of k-points may change the gradient by up to a quarter, or by 0.04 × 10²¹ V/m² where it is small.", "The remaining notes are on the crystal's structure and ground state.", "The magnetic order is undecided, since the lowest states are too close to rank with confidence. DFT often gives a metal weak moments that the real one lacks, so this one's may not be real."]}, "run_times": {"this_property": ["r²SCAN single point with electric field gradients, 2 runs (16 atoms, spin-polarised): 75 s (196 k-points) and 2.0 min (392 k-points) on 16 vCPUs (AMD EPYC).", "r²SCAN single point (16 atoms, 400 k-points, spin-polarised): 2.8 min on 16 vCPUs (AMD EPYC).", "Together these used 96 vCPU-minutes."]}}